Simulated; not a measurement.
{"material": "amorphous Ti₈₅Bi₈Si₇ oxide", "nominal_atomic_percent": {"Bi": 2.7, "O": 66.22, "Si": 2.36, "Ti": 28.72}, "how_its_cells_were_made": "The learned potential PET-MAD-S 1.6 cooled 6 melts of about 100 atoms (starting temperature 3000 to 3200 K) at 66 to 69 K/ps, with its pressure corrected to DFT's, to 45% of their starting temperature, and then to 300 K in a few ps. VASP, in r²SCAN+rVV10 without spin, then relaxed each glass's atoms and volume at 0 K. Springs kept the hot anions from pairing. So fast a quench leaves more disorder than a real glass has, and the composition may really crystallise or unmix.", "cells": 6, "density": {"method": "The volume that VASP's r²SCAN+rVV10 gave after the learned potential's quench.", "known_error": "It was 4% from the measured density (root mean square) in 45 oxide glasses and dense films.", "g_per_cm3": 4.25}, "thermal_conductivity": {"method": "Calculated by the harmonic theory of Allen and Feldman, in r²SCAN+rVV10 without spin, by our plane-wave PAW DFT code. That relaxed each cell's atoms again at its volume, to 0.003 eV/Å, and found its force constants by perturbation theory, at 500 eV and Γ. They were interpolated to 4×4×4 wavevectors, with the long-ranged forces of the Born charges. A mode's diffusivity sums its couplings to the others by the heat flux, and we gave that sum's delta function a Gaussian's standard deviation of 1.1 to 1.3 meV, which is four spacings of the lower half of the modes. The modes have Bose–Einstein statistics, and the structure is frozen at every temperature. Anharmonicity, the long free paths of sound waves, any electrons' heat and a film's interfaces are left out.", "known_error": "It usually reads low, and it failed its check on films. For about 55 bulk oxide glasses at room temperature, it gave a median 0.8 of the measured value, and 0.65 to 1.1 for eight in ten. About a quarter of those were measured as diffusivities, which we multiplied by our own heat capacities. For 19 oxide and nitride films the median was 0.8 too, but that range was 0.5 to 1.6, and it predicted the changes between one laboratory's films no better than assuming none. In–Zn and In–Ga–Zn oxides read 0.45 to 0.75, and no oxide of Hf or Zr could be checked. Other temperatures are nearly unchecked, and the cold values can be much lower still, as Si₃N₄'s was at 100 K.", "numerical_tests": "In tests on three to fourteen oxide cells each, other k-points, a higher cutoff or HSE06 moved the value at 300 K by under 2%. Twice the atoms moved Al₂O₃'s by 2%, and SiO₂'s by −1 ± 8%. VASP's force constants, with our own sum, agreed within 3% in two cells.", "cautions": ["Some of these results are doubtful; see the notes after them."], "at_300_k_w_per_m_k": 1.06, "its_standard_error_over_the_cells": 0.03, "by_cell_at_300_k_w_per_m_k": {"1": 1.05, "2": 0.992, "3": 1.09, "4": 1.16, "5": 1.01, "6": 1.08}, "thermal_diffusivity_at_300_k_mm2_per_s": 0.423, "by_temperature_w_per_m_k": {"100 K": 0.467, "150 K": 0.691, "200 K": 0.857, "250 K": 0.976, "300 K": 1.06, "400 K": 1.17, "500 K": 1.24, "600 K": 1.27}, "notes_on_the_results": {"cautions": ["In cells 1, 2 and 5, some interpolated modes away from Γ are imaginary, and are left out.", "In cell 1, halving or doubling the Gaussian changes the value at 100 K by 14%."]}}, "minimum_thermal_conductivity": {"method": "Cahill and Pohl's formula, for comparison, with the speeds of sound from Voigt's averages of VASP's r²SCAN+rVV10 elastic constants. For those a learned potential proposed how the ions follow a strain.", "known_error": "For about 75 oxides and nitrides, the value at 300 K was a median 1.0 times the measured one, and 0.7 to 1.6 for eight in ten. Such cells' Young's moduli average about a fifth under the measured ones, so the speeds are probably a tenth low.", "longitudinal_and_transverse_speeds_km_per_s": [5.98, 3.14], "at_300_k_w_per_m_k": 1.1, "at_high_temperature_w_per_m_k": 1.3}, "thermodynamics": {"method": "Our harmonic sums over the same r²SCAN+rVV10 modes of our DFT code, at constant volume.", "known_error": "They weren't checked against measurements. They leave out anharmonicity, expansion, the glass transition and the configurational entropy.", "heat_capacity_j_per_g_k": {"100 K": 0.218, "150 K": 0.349, "200 K": 0.453, "250 K": 0.532, "300 K": 0.591, "400 K": 0.669, "500 K": 0.714, "600 K": 0.742}, "vibrational_entropy_at_300_k_j_per_k_and_mole_of_atoms": 17.6, "zero_point_energy_mev_per_atom": 75.1}, "vibrations": {"method": "Our sums over the same harmonic r²SCAN+rVV10 modes and Allen–Feldman diffusivities of our DFT code, with the cells pooled. A participation ratio is 1 where all atoms share a mode's energy equally.", "known_error": "They weren't checked against measurements. In four cells of various glasses, VASP's wavenumbers agreed within about 5 cm⁻¹ (root mean square). So small a cell describes the lowest band poorly, and overstates a localised mode's participation ratio.", "columns": ["per cent of the modes", "their mean diffusivity in mm²/s", "per cent of the conductivity at 300 K", "their mean participation ratio at Γ", "per cent of the infrared intensity at Γ, by the Born charges of every cell"], "by_wavenumber_per_cm": {"0 to 100": [6.4, 0.609, 12.7, 0.19, 1.0], "100 to 200": [15.1, 0.517, 24.4, 0.44, 4.1], "200 to 300": [17.5, 0.452, 22.9, 0.46, 12.5], "300 to 400": [15.4, 0.379, 15.2, 0.46, 19.8], "400 to 500": [14.2, 0.337, 10.8, 0.42, 20.6], "500 to 600": [11.4, 0.311, 6.7, 0.37, 16.9], "600 to 700": [7.4, 0.3, 3.5, 0.32, 10.7], "700 to 800": [5.0, 0.356, 2.2, 0.27, 6.1], "800 to 900": [4.7, 0.279, 1.3, 0.18, 4.6], "900 to 1000": [2.3, 0.191, 0.3, 0.08, 2.5], "1000 to 1100": [0.5, 0.129, 0.0, 0.03, 0.9], "1100 to 1200": [0.1, 0.062, 0.0, 0.02, 0.2]}}, "dielectric_response": {"method": "Perturbation theory in r²SCAN+rVV10 by our DFT code, on a shifted 2×2×2 mesh, with the ions' part from the harmonic modes at Γ. One soft mode can dominate that part in a cell, so these are medians over every cell.", "known_error": "These weren't themselves checked against measurements. In 356 oxide cells both constants were a median 2% above those of a method in VASP, whose static constant erred by about 25% against measured oxides. That one was 1.6 to 1.8 times too high for five of nine films with much La or Zr, and only 0.4 to 0.6 of the four highest measured constants, those of Nb₂O₅, SrTa₂O₆, LaLuO₃ and a bismuth borate.", "electronic_dielectric_constant": 5.28, "static_dielectric_constant": 29.0, "mean_born_charges_e": {"Bi": 4.81, "O": -2.6, "Si": 4.02, "Ti": 5.19}}, "run_times": ["r²SCAN+rVV10 relaxation, perturbation theory with a field and Allen–Feldman sums in our DFT code, 6 runs (98 to 103 atoms): 505 to 653 s each on 16 vCPUs (AMD EPYC)."]}